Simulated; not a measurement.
{"formula": "Ni2FeSi", "space_group": "P4/mmm", "property": "magnetic ground state among collinear orders", "method": {"name": "r²SCAN", "program": "dft", "known_error": "On metals of V to Ni other than oxides and halides in our tests, it told rightly whether a magnet has a net moment or is an antiferromagnet in 82 of 96, made strong magnets' net moments 14% too large on average, and gave moments to 13 of 22 that have no magnetic order. Its competing phases and elements may have used any of our builds. Put on one zero, their energies agreed within 0.13 meV per atom in nine of ten, but about one magnetic run in fifty ended in another state."}, "notes": ["The moments are spins alone, and a site's is that within a sphere whose radius is about 0.4 of its atom's shortest bond.", "r²SCAN puts the magnetic metals Cr, Fe and Co too low in energy beside many of their compounds, so one that has been made can seem unstable, most of all where that element is among its competing phases.", "Plain r²SCAN's moments in the antiferromagnetic metals that we tested were about right where the measured ones are large, but 1 to 2 μB too high where those are about 2 μB or less. Plain r²SCAN also gives moments, small or large, to many metals that have no magnetic order."], "caution": "Some of these results are doubtful; see the notes after them.", "values": {"magnetic_order": "antiferromagnetic", "kind_of_order_is_decided_in_this_method": true, "net_moment_μB_per_formula_unit": 0.0, "site_moments_μB": {"Fe": [2.67, -2.67], "Si": [0.04, -0.04]}, "list_of_orders": [{"order": "the ground state's order (spins opposed in none of the Fe–Fe pairs at 3.50 Å and all at 3.54 Å)", "energy_meV_per_magnetic_atom": -23}, {"order": "spins opposed in none of the Fe–Fe pairs at 3.50 Å and half at 3.54 Å", "energy_meV_per_magnetic_atom": -13.9}, {"order": "parallel spins", "energy_meV_per_magnetic_atom": 0}, {"order": "spins opposed in half of the Fe–Fe pairs at 3.50 Å and none at 3.54 Å", "energy_meV_per_magnetic_atom": 56}, {"order": "spins opposed in all of the Fe–Fe pairs at 3.50 Å and none at 3.54 Å", "energy_meV_per_magnetic_atom": 60}]}, "structure": {"cell": {"a": 3.504, "c": 3.529}, "sites": [["Ni", "2e", 0, 0.5, 0.5], ["Fe", "1a", 0, 0, 0], ["Si", "1c", 0.5, 0.5, 0]], "relaxed_in": "r²SCAN", "starting_structure": "a calculated one from the Alexandria database"}, "ground_state": {"method": "r²SCAN", "program": "dft", "energy_above_hull_meV_per_atom": 84}, "notes_on_the_results": {"notes": ["By their coarse meshes of k-points, the list's energies can be several meV off.", "Spins are parallel out to 3.50 Å, and opposed in all of the Fe–Fe pairs at 3.53 Å and in none at 4.96 Å. The spins form alternating (001) layers, 3.5 Å apart.", "This is the lowest state found from nine collinear starts. The list's distances and energies, per Fe, are from rougher runs with fewer k-points, on the structure relaxed from parallel spins. With the two compared states relaxed and with the full k-points, this state lies 26 meV per Fe below parallel spins. The list leaves out further states, from +133 up."]}}